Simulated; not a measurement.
{"material": "amorphous Ta₆₉Zr₃₁ oxide", "nominal_atomic_percent": {"O": 70.1, "Ta": 20.63, "Zr": 9.27}, "how_its_cells_were_made": "The learned potential PET-MAD-S 1.6 cooled 6 melts of about 97 atoms (starting temperature 4100 to 4500 K) at 91 to 99 K/ps, with its pressure corrected to DFT's, to 45% of their starting temperature, and then to 300 K in a few ps. VASP, in r²SCAN+rVV10 without spin, then relaxed each glass's atoms and volume at 0 K. Springs kept the hot anions from pairing. So fast a quench leaves more disorder than a real glass has, and the composition may really crystallise or unmix.", "cell": "Number 6 of 6. One cell's values scatter about the glass's.", "atoms_in_the_cell": {"O": 68, "Ta": 20, "Zr": 9}, "structure": {"method": "A learned potential's quench, last relaxed in r²SCAN+rVV10 by our DFT code.", "cubic_cell_side_angstrom": 11.064, "positions_angstrom": {"O": [[8.07, 9.22, 3.03], [6.94, 5.14, 7.57], [2.49, 5.91, 0.57], [4.48, 4.83, 1.95], [7.7, 1.81, 9.58], [10.23, 10.5, 0.18], [2.71, 0.51, 9.33], [3.36, 6.2, 6.78], [7.94, 4.47, 10.18], [4.89, 4.33, 6.22], [8.25, 5.35, 1.74], [4.29, 0.91, 2.48], [9.33, 6.67, 7.48], [8.74, 3.85, 5.48], [6.18, 9.48, 1.16], [5.16, 1.4, 10.86], [0.73, 8.83, 2.15], [2.55, 5.04, 4.27], [0.62, 4.55, 2.07], [6.56, 3.99, 3.61], [6.3, 6.79, 3.35], [8.85, 7.2, 4.82], [3.39, 8.68, 5.26], [3.67, 2.96, 7.88], [5.49, 1.3, 8.21], [4.56, 0.44, 5.78], [7.41, 9.72, 5.41], [3.44, 9.13, 2.17], [10.82, 5.12, 5.22], [6.3, 9.78, 7.73], [7.26, 0.87, 3.72], [4.96, 10.0, 9.89], [9.98, 9.95, 5.49], [8.91, 8.05, 0.75], [3.35, 2.58, 5.22], [0.53, 2.52, 4.06], [1.75, 10.79, 3.54], [0.01, 1.35, 7.13], [3.74, 9.34, 7.7], [2.3, 7.0, 2.72], [9.9, 2.84, 0.43], [1.2, 9.91, 6.8], [0.9, 1.42, 1.71], [9.31, 1.43, 5.09], [6.33, 6.59, 0.6], [9.69, 3.81, 7.87], [0.8, 7.81, 5.11], [8.63, 0.13, 7.69], [9.08, 2.97, 2.89], [5.99, 7.49, 5.94], [9.88, 10.86, 2.68], [6.64, 2.3, 5.93], [1.33, 3.81, 6.7], [7.58, 7.18, 9.57], [3.38, 3.14, 10.76], [1.84, 8.36, 8.95], [6.47, 3.46, 1.04], [5.49, 9.42, 3.95], [1.92, 9.98, 0.19], [9.84, 6.0, 9.95], [0.68, 6.79, 7.4], [3.7, 8.12, 10.78], [10.31, 9.37, 8.59], [0.57, 7.56, 11.01], [2.82, 3.09, 2.39], [7.84, 0.97, 1.03], [5.14, 6.99, 8.67], [7.59, 9.92, 10.15]], "Ta": [[4.95, 10.15, 2.36], [2.87, 4.45, 5.98], [10.77, 2.92, 2.15], [10.55, 10.63, 7.15], [4.91, 2.16, 6.5], [7.78, 2.74, 4.4], [8.37, 6.43, 0.12], [7.15, 0.04, 8.74], [0.5, 10.59, 1.41], [8.62, 5.13, 8.48], [7.29, 8.1, 4.36], [8.73, 10.85, 4.27], [3.16, 9.69, 9.55], [10.44, 6.71, 5.85], [5.39, 6.11, 7.08], [3.93, 1.9, 9.47], [8.02, 2.61, 0.13], [2.51, 5.08, 2.26], [6.38, 5.3, 2.19], [2.13, 7.8, 0.85]], "Zr": [[2.19, 8.15, 6.91], [2.3, 1.64, 3.69], [4.58, 2.66, 1.26], [5.93, 8.16, 10.23], [1.99, 8.8, 3.83], [5.13, 9.64, 6.12], [10.55, 3.04, 6.09], [10.92, 7.61, 9.12], [8.39, 10.08, 1.05]]}}, "density": {"method": "The volume that VASP's r²SCAN+rVV10 gave after the learned potential's quench.", "known_error": "It was 4% from the measured density (root mean square) in 45 oxide glasses and dense films.", "g_per_cm3": 6.78}, "thermal_conductivity": {"method": "Calculated by the harmonic theory of Allen and Feldman, in r²SCAN+rVV10 without spin, by our plane-wave PAW DFT code. That relaxed the cell's atoms again at its volume, to 0.003 eV/Å, and found its force constants by perturbation theory, at 500 eV and Γ. They were interpolated to 4×4×4 wavevectors, with the long-ranged forces of the Born charges. A mode's diffusivity sums its couplings to the others by the heat flux, and we gave that sum's delta function a Gaussian's standard deviation of 1.2 meV, which is four spacings of the lower half of the modes. The modes have Bose–Einstein statistics, and the structure is frozen at every temperature. Anharmonicity, the long free paths of sound waves, any electrons' heat and a film's interfaces are left out.", "known_error": "It usually reads low, and it failed its check on films. For about 55 bulk oxide glasses at room temperature, it gave a median 0.8 of the measured value, and 0.65 to 1.1 for eight in ten. About a quarter of those were measured as diffusivities, which we multiplied by our own heat capacities. For 19 oxide and nitride films the median was 0.8 too, but that range was 0.5 to 1.6, and it predicted the changes between one laboratory's films no better than assuming none. In–Zn and In–Ga–Zn oxides read 0.45 to 0.75, and no oxide of Hf or Zr could be checked. Other temperatures are nearly unchecked, and the cold values can be much lower still, as Si₃N₄'s was at 100 K.", "at_300_k_w_per_m_k": 0.686, "along_x_y_and_z_at_300_k_w_per_m_k": [0.696, 0.702, 0.662], "by_temperature_w_per_m_k": {"100 K": 0.348, "150 K": 0.475, "200 K": 0.568, "250 K": 0.636, "300 K": 0.686, "400 K": 0.752, "500 K": 0.79, "600 K": 0.814}}, "dielectric_response": {"method": "Perturbation theory in r²SCAN+rVV10 by our DFT code, on a shifted 2×2×2 mesh, with the ions' part from the harmonic modes at Γ. One soft mode can dominate that part in a cell.", "known_error": "These weren't themselves checked against measurements. In 356 oxide cells both constants were a median 2% above those of a method in VASP, whose static constant erred by about 25% against measured oxides. That one was 1.6 to 1.8 times too high for five of nine films with much La or Zr, and only 0.4 to 0.6 of the four highest measured constants, those of Nb₂O₅, SrTa₂O₆, LaLuO₃ and a bismuth borate.", "electronic_dielectric_constant": 4.21, "static_dielectric_constant": 17.3, "mean_born_charges_e": {"O": -2.45, "Ta": 5.89, "Zr": 5.42}}, "run_times": ["r²SCAN+rVV10 relaxation, perturbation theory with a field and Allen–Feldman sums in our DFT code (97 atoms): 619 s on 16 vCPUs (AMD EPYC)."]}